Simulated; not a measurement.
{"formula": "Ca2HfSe4", "space_group": "Pbam", "property": "spin–orbit splittings at the band edges", "method": {"name": "r²SCAN with spin–orbit coupling", "program": "dft", "known_error": "In our tests on 11 semiconductors with no atom heavier than tellurium, r²SCAN's split-off energies were typically 5% under the measured ones (in Carrier and Wei, arXiv:cond-mat/0403409), while its gaps are usually too narrow, and its spin splittings have had only one test against measurement (Sakano et al., arXiv:1205.3005)."}, "notes": ["The bands, and so the gap, were made self-consistent with spin–orbit coupling, with no atom moved.", "The crystal has an inversion, which with time reversal keeps every level twofold, so no band's spins are split.", "The remaining notes are on the crystal's structure and ground state.", "The gap in r²SCAN+rVV10 is typically 20 to 30% too narrow, by our tests."], "caution": "Some of these results are doubtful; see the notes after them.", "structure": {"cell": {"a": 7.296, "b": 12.196, "c": 4.007}, "sites": [["Ca", "4g", 0.0981, 0.3173, 0], ["Hf", "2b", 0, 0, 0.5], ["Se", "4g", 0.239, 0.0463, 0], ["Se", "4h", 0.1182, 0.7955, 0.5]], "relaxed_in": "r²SCAN+rVV10", "starting_structure": "a calculated one from the Alexandria database"}, "values": {"r²SCAN_gap_without_the_coupling_eV": 1.32, "r²SCAN_gap_with_the_coupling_eV": 1.25, "valence_top_at": "Γ", "conduction_bottom_at": "Γ", "valence_spin_splitting_meV": 0, "valence_spin_splitting_coefficient_α_eV_Å": 0, "conduction_spin_splitting_meV": 0, "conduction_spin_splitting_coefficient_α_eV_Å": 0}, "ground_state": {"method": "r²SCAN+rVV10", "program": "dft", "energy_above_hull_meV_per_atom": 53, "magnetic_order": "none"}, "notes_on_the_results": {"notes": ["Without the coupling, the valence edge at Γ has three levels within 403 meV. With it, the second pair of levels there lies 286 meV lower than the first, and the third 573 meV lower. The closest fit to one threefold level has a split-off energy of 337 meV. That doesn't count as a value, since levels so far apart may be unrelated, and fit by chance.", "Without the coupling, the conduction edge isn't a threefold level that lies clear of the other bands, so it gets no split-off energy."]}, "run_times": {"this_property": ["r²SCAN single point, 2 runs (14 atoms): 14 s (24 k-points) and 24 s (135 k-points) on 4 vCPUs (AMD EPYC).", "r²SCAN single point with band energies (14 atoms, 24 k-points, bands at 66 k-points): 14 s on 16 vCPUs (AMD EPYC).", "r²SCAN single point with band energies (14 atoms, 24 k-points, bands at 4 k-points): 15 s on 4 vCPUs (AMD EPYC).", "r²SCAN+SOC single point with band energies (14 atoms, 24 k-points, with a search for the band edges over many further k-points): 34 s on 16 vCPUs (AMD EPYC).", "Together these used 16 vCPU-minutes."]}}